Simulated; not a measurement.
{"formula": "MgAg3Zn", "space_group": "C2/c", "property": "orbital make-up of the electronic states", "method": {"name": "r²SCAN, with Löwdin's projections of the states", "program": "our DFT code", "known_error": "In our tests on 61 crystals, our DFT code and VASP agreed within 0.05 eV on a centre and 1 point on a share nine times in ten, but another choice of orbitals often changes a share by 10 to 60% of itself, and typically moves a centre by 0.1 eV, or by 0.3 for an early metal's d and 0.7 for a metal's p."}, "notes": ["Our DFT code projects the states on free atoms' orbitals, made orthogonal by Löwdin's method, and our own script averages over energy, so counts and shares are approximate.", "A shell's centre is the mean energy of the middle 80% of its filled states, over all its element's atoms, and its marks are the means around their 10% and 90% points. Its count includes its share of the bonds, so a formally empty shell has one too.", "In our tests against measurement (in arXiv:1505.05245 and arXiv:2007.11150), r²SCAN put the d states of Zn and Cd 1.6 to 3.2 eV too high.", "Energies are from the Fermi level, and states are counted down to −12 eV, or −17 for Zn 3d. A shell may have gaps between its marks, so its centre is a mean and needn't be a level. Weight in a distant band can pull a mark far out, and the centre too.", "Densities of states are of both spins, and are converged to about 5%, except beside narrow peaks and in dips. Those at the Fermi level are averaged over about 0.1 eV, so beside a steep edge they take in its tail."], "caution": "Some of these results are doubtful; see the notes after them.", "values": {"filled_shells": {"Ag 4d": {"electrons_per_atom": 9.9, "centre_eV": -5.24, "lower_mark_eV": -6.4, "upper_mark_eV": -4.1}, "Zn 3d": {"electrons_per_atom": 10.0, "centre_eV": -7.67, "lower_mark_eV": -7.8, "upper_mark_eV": -7.1}}, "states_at_the_fermi_level_per_eV_per_atom": 0.26, "mean_states_per_eV_per_atom_in_ranges_from_the_fermi_level": {"−1.5 to 0 eV": 0.28, "−0.3 to 0 eV": 0.26, "0 to 0.3 eV": 0.26, "0 to 1.5 eV": 0.24}, "shares_at_the_fermi_level_percent": {"Ag 4d": 7, "the rest": 93}, "states_at_the_fermi_level_per_eV_per_atom_of_its_element": {"Ag 4d": 0.03, "Zn 3d": 0.004}}, "structure": {"cell": {"a": 4.824, "b": 14.77, "c": 4.826, "beta": 103.09}, "sites": [["Mg", "4e", 0, 0.1506, 0.25], ["Ag", "4e", 0, 0.552, 0.25], ["Ag", "4e", 0, 0.7493, 0.25], ["Ag", "4e", 0, 0.9462, 0.25], ["Zn", "4e", 0, 0.354, 0.25]], "relaxed_in": "r²SCAN", "starting_structure": "a calculated one from the Alexandria database"}, "ground_state": {"method": "r²SCAN", "program": "our DFT code", "energy_above_hull_meV_per_atom": 17, "magnetic_order": "none"}, "notes_on_the_results": {"notes": ["Within 1.5 eV of the Fermi level the density of states, per eV and atom and averaged over about 0.1 eV, is highest (0.29) at −1.35 eV. Within 1.5 eV of the Fermi level it is lowest (0.21) at +1.15 eV.", "The rest of the states lies in shells that aren't named, such as most elements' outer s, or in no orbital, as between the atoms. At the Fermi level it is so large that the named shells are a poor description. Most metals' empty p shells aren't projected on, so their neighbours' counts and shares take in part of that weight.", "The remaining notes are on the crystal's structure and ground state.", "The crystal's relaxation began in space group P-1 with 10 atoms in the primitive cell, and ended within 0.03 Å of the higher symmetry of space group C2/c."]}, "run_times": {"this_property": ["Our DFT code, r²SCAN single point with density of states (10 atoms, 320 k-points, 1,890-point k-mesh for the density of states): 1.9 min on 16 vCPUs (Intel Xeon)."]}}